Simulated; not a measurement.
{"formula": "In4Se3S", "space_group": "Pmn2_1", "property": "electric field gradients and quadrupole couplings", "method": {"name": "r²SCAN+rVV10", "program": "dft", "known_error": "In our tests on 74 crystals, 83 quadrupole couplings of various elements lay typically 10% from the measured ones, and within 25% four times in five, though small ones can be far off."}, "notes": ["The gradients are for atoms at rest. Vzz is the tensor's principal value of largest size. A coupling is the size of eQVzz/h, for the isotope's tabulated quadrupole moment Q (Stone, IAEA, INDC(NDS)-0833, 2021). A site's number counts its element's sites in the structure's order.", "Spin–orbit coupling is left out, which can move the gradients at and beside In. In our tests it moved some heavy elements' by next to nothing, and Bi's in Bi₂Se₃ by over half."], "caution": "The crystal's structure or ground state is in some doubt; see the notes after the results.", "structure": {"cell": {"a": 8.014, "b": 9.807, "c": 6.536}, "sites": [["In", "2a", 0, 0.1544, 0], ["In", "2a", 0, 0.8393, 0.4687], ["In", "4b", 0.2473, 0.6284, 0.9502], ["Se", "2a", 0, 0.2225, 0.5519], ["Se", "4b", 0.2502, 0.6271, 0.5495], ["S", "2a", 0, 0.762, 0.0514]], "relaxed_in": "r²SCAN+rVV10", "starting_structure": "a calculated one from the Alexandria database"}, "values": {"sites": {"In1": {"Vzz_1e21_V_per_m2": -6.81, "asymmetry": 0.39, "Vzz_axis": "at 50° to its shortest bond (to Se)", "isotope": "115In", "quadrupole_coupling_size_MHz": 127, "highest_NQR_line_MHz": 20.9}, "In2": {"Vzz_1e21_V_per_m2": -7.73, "asymmetry": 0.37, "Vzz_axis": "at 50° to its shortest bond (to S)", "isotope": "115In", "quadrupole_coupling_size_MHz": 144, "highest_NQR_line_MHz": 23.8}, "In3": {"Vzz_1e21_V_per_m2": 4.33, "asymmetry": 0.51, "Vzz_axis": "at 85° to its shortest bond (to S)", "isotope": "115In", "quadrupole_coupling_size_MHz": 80.9, "highest_NQR_line_MHz": 13.2}, "Se1": {"Vzz_1e21_V_per_m2": -21.2, "asymmetry": 0.34}, "Se2": {"Vzz_1e21_V_per_m2": -20.6, "asymmetry": 0.56}, "S": {"Vzz_1e21_V_per_m2": -9.67, "asymmetry": 0.45, "isotope": "33S", "quadrupole_coupling_size_MHz": 16.2, "highest_NQR_line_MHz": 8.38}}}, "ground_state": {"method": "r²SCAN+rVV10", "program": "dft", "energy_above_hull_meV_per_atom": 149, "magnetic_order": "none"}, "notes_on_the_results": {"notes": ["By Löwdin's projections, In1's p orbital along the axis of Vzz holds 0.45 electrons, and the two across it 0.30 each on average; In2's p orbital along the axis of Vzz holds 0.47 electrons, and the two across it 0.30 each on average; In3's p orbital along the axis of Vzz holds 0.51 electrons, and the two across it 0.52 each on average. These counts move charge from anions to cations, so they compare only between sites with like neighbours, and to about 0.03 electron. In our tests an imbalance of under 0.2 electron followed the gradient poorly.", "The remaining notes are on the crystal's structure and ground state.", "At its size, the gap in r²SCAN+rVV10 is typically 20 to 40% too narrow, by our tests, and can be under half the real one."]}, "run_times": {"this_property": ["r²SCAN+rVV10 single point with electric field gradients (16 atoms, 72 k-points): 55 s on 4 vCPUs (AMD EPYC).", "r²SCAN+rVV10 single point (16 atoms, 72 k-points): 74 s on 4 vCPUs (AMD EPYC).", "Together these used 8.6 vCPU-minutes."]}}